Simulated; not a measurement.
{"material": "P2₁/m MoTe₂(001) on Pnma NiGe(001)", "family": "joints between two conductors", "design": {"substrate": "NiGe", "film": "MoTe2 P2_1/m", "fit": 1}, "method": "One abrupt interface between two stoichiometric slabs in vacuum, at 0 K, with the film strained to the substrate. Indices are on the axes of each space group's standard setting. Each crystal was relaxed beforehand in r²SCAN+rVV10 in VASP. The learned potential PET-MAD ranked its faces and endings, and with D3 chose the arrangement, and but for magnetic metals and some other magnets set the film's thinning and inner displacements and each slab's far face, which DFT holds as they are. r²SCAN+rVV10 in our DFT code (PAW, 480 eV, dipole correction) relaxed up to 6 Å on each side of the interface, and the same atoms of each slab alone, for up to three pairs of endings. The values are those of the pair with the highest work of separation less the cost of its two cuts, which is the potential's less what the bare slabs gain in DFT.", "check_against_measurements": {"summary": "The works were compared with published values for 30 pairs. The 6 pairs of solid elements, whose values rest on estimated surface energies, were 0.27 J/m² off (root mean square), but the 24 of a metal on a carbide, nitride or boride, mostly measured as liquid drops and then raised by 28% (the median by which the solid metals' calculated surface energies exceed their liquids' measured surface tensions), were 1.3 J/m² too high on average, and their differences hardly beat predicting none (1.15 against 1.26 J/m²). The work functions of 41 faces, nearly all of elements, were 0.31 eV off, and 0.11 eV too low on average. Works between other compounds, and the distance, are unchecked. About a fifth of the library was added after this comparison: most of its magnets, ordered alloys and semimetals, every crystal of over 24 atoms, and those with Pr, Nd or a noble gas.", "properties": {"work of separation": {"bar": "missed, with an error in a change of 1.18 J/m², against a bar of 0.45 and 1.44 for predicting no change", "least_change_taken_as_resolved": "1.45 J/m²"}, "contact potential": {"bar": "missed, with an error in a change of 0.41 eV, against a bar of 0.30 and 0.82 for predicting no change", "least_change_taken_as_resolved": "0.45 eV"}}}, "warnings": ["Nothing tests how far the two crystals would react in time, or whether this interface could be grown. Other faces, endings or oxygen contents can give very different values."], "caution": "Some of these results are doubtful; see the notes after them.", "substrate": {"formula": "NiGe", "space_group": "Pnma", "lattice_lengths_A": [5.315, 3.426, 5.777], "face": "(001)", "cells_in_the_ending": 1, "outer_planes_before_relaxing": "Ge, Ni at 0.6 Å, Ni at 1.3 Å, Ge at 1.9 Å", "on_the_relaxed_bare_face": "each element's outermost atom lies at a depth of 0.0 Å for Ge and 0.7 Å for Ni", "bare_work_function_eV": 4.57}, "film": {"formula": "MoTe2", "space_group": "P2_1/m", "lattice_lengths_A": [6.331, 3.497, 14.167], "face": "(001)", "cells_in_the_ending": 1, "outer_planes_before_relaxing": "Te, Te at 0.6 Å, Mo₂ at 2.1 Å", "on_the_relaxed_bare_face": "each element's outermost atom lies at a depth of 0.0 Å for Te and 2.0 Å for Mo", "note": "The lattice lengths are the unstrained crystal's, and the bare levels the strained film's.", "bare_work_function_eV": 4.66}, "fit": "5 cells of MoTe₂(001) on 6 of NiGe(001), with [100] along [1-10], in 109.3 Å² and 156 atoms; the film is strained by +3.8% and −4.9% in the plane and +1.3% along its normal", "values": {"work_of_separation_J_per_m2": 0.73, "shortest_distance_across_A": 2.62, "contact_potential_eV": 0.09}, "standard_errors": {"contact_potential_eV": 0.01, "shortest_distance_across_A": 0.01}, "definitions": {"work_of_separation_J_per_m2": "The energy to part the interface into two relaxed slabs, with the film still strained.", "shortest_distance_across_A": "The shortest distance between an atom of the substrate and one of the film.", "contact_potential_eV": "The film's work function less the substrate's, on the bare faces that join.", "standard_errors": "Rough allowances for tied endings, a field in a slab, charge in r²SCAN's bands or a semimetal's gap on the k-mesh. They aren't statistical, and leave out the method's own error."}, "search": ["the learned potential PET-MAD, with D3's dispersion, relaxed 32 placings of 2 pairs of endings, and has a work of separation of 0.88 J/m² for this one", "NiGe ends, before relaxing and in one cell of its face, in Ge, Ni at 0.6 Å, Ni at 1.3 Å, Ge at 1.9 Å", "MoTe₂ ends, before relaxing and in one cell of its face, in Te, Te at 0.6 Å, Mo₂ at 2.1 Å"], "other_endings": ["in the same DFT with MoTe₂ ending in another arrangement of the same planes, which ranks 0.00 J/m² behind: contact potential +0.07 eV and work of separation 0.73 J/m², with a bare work function of 4.64 eV for MoTe₂ and Te–Ni nearest across (its joined cell's furthest atom, of Te, moved 0.51 Å)", "another pair of endings ties with the first, in this ranking or in the potential's alone, so its values could have come first"], "bonding": "shortest distance across 2.62 Å (Te–Ni, the film's atom first); contacts within 1.17 times their covalent radii and 0.7 Å of both atoms' shortest: Te–Ni 3.7 per nm² at 2.62–2.85 Å, Te–Ge 5.5 per nm² at 2.71–3.01 Å", "structure": {"cell_A": [[3.426, 5.315, 0.0], [-13.703, 10.63, 0.0], [0.0, 0.0, 38.4]], "symbols": "Ge Ni Ni Ge Ge Ni Ni Ge Ge Ni Ni Ge Ge Ni Ni Ge Ge Ni Ni Ge Ge Ni Ni Ge Ge Ni Ni Ge Ge Ni Ni Ge Ge Ni Ni Ge Ge Ni Ni Ge Ge Ni Ni Ge Ge Ni Ni Ge Ge Ni Ni Ge Ge Ni Ni Ge Ge Ni Ni Ge Ge Ni Ni Ge Ge Ni Ni Ge Ge Ni Ni Ge Ge Ni Ni Ge Ge Ni Ni Ge Ge Ni Ni Ge Ge Ni Ni Ge Ge Ni Ni Ge Ge Ni Ni Ge Te Te Mo Mo Te Te Te Te Mo Mo Te Te Te Te Mo Mo Te Te Te Te Mo Mo Te Te Te Te Mo Mo Te Te Te Te Mo Mo Te Te Te Te Mo Mo Te Te Te Te Mo Mo Te Te Te Te Mo Mo Te Te Te Te Mo Mo Te Te", "substrate_atoms": 96, "positions_from_the_learned_potential_A": [[-9.42, 12.25, 7.49], [-7.71, 10.75, 8.04], [-7.7, 13.34, 8.62], [-9.42, 14.92, 9.15], [-7.7, 11.68, 10.25], [-9.42, 13.28, 10.82], [-12.84, 10.6, 11.47], [-11.13, 8.99, 12.1], [-9.39, 12.27, 13.12], [-7.65, 10.69, 13.75], [-7.64, 13.3, 14.41], [-9.42, 14.9, 14.92], [-7.52, 11.71, 16.22], [-9.42, 13.2, 16.48], [-12.83, 10.49, 17.22], [-11.04, 8.97, 17.44], [-5.99, 6.93, 7.49], [-4.28, 5.44, 8.04], [-4.28, 8.03, 8.62], [-5.99, 9.6, 9.15], [-4.28, 6.37, 10.25], [-5.99, 7.96, 10.82], [-5.99, 10.6, 11.47], [-4.28, 8.99, 12.1], [-5.99, 6.94, 13.08], [-4.29, 5.32, 13.78], [-4.35, 7.92, 14.4], [-5.98, 9.6, 15.02], [-4.42, 6.3, 16.18], [-6.23, 7.93, 16.6], [-5.67, 10.49, 17.33], [-4.37, 8.53, 17.85], [-5.99, 12.25, 7.49], [-4.28, 10.75, 8.04], [-7.7, 8.03, 8.62], [-9.42, 9.6, 9.15], [-7.7, 6.37, 10.25], [-9.42, 7.96, 10.82], [-9.42, 10.6, 11.47], [-7.71, 8.99, 12.1], [-5.98, 12.29, 13.08], [-4.3, 10.66, 13.69], [-7.68, 8.04, 14.32], [-9.38, 9.67, 14.94], [-7.71, 6.32, 15.87], [-9.14, 8.03, 16.55], [-9.46, 10.65, 17.18], [-7.65, 9.34, 17.86], [-2.56, 6.93, 7.49], [-0.85, 5.44, 8.04], [-0.85, 8.03, 8.62], [-2.57, 9.6, 9.15], [-0.85, 6.37, 10.25], [-2.57, 7.96, 10.82], [-5.99, 5.28, 11.47], [-4.28, 3.68, 12.1], [-2.6, 6.94, 13.11], [-0.88, 5.36, 13.73], [-0.84, 7.98, 14.38], [-2.62, 9.5, 14.89], [-0.85, 6.34, 16.05], [-2.61, 7.82, 16.5], [-6.26, 5.06, 17.12], [-4.33, 3.76, 17.46], [0.86, 1.62, 7.49], [-11.13, 10.75, 8.04], [-11.13, 13.34, 8.62], [0.86, 4.29, 9.15], [-11.13, 11.68, 10.25], [0.86, 2.65, 10.82], [0.86, 5.28, 11.47], [-11.13, 14.31, 12.1], [0.85, 1.64, 13.08], [-11.14, 10.67, 13.71], [-11.16, 13.32, 14.35], [0.83, 4.32, 14.96], [-11.2, 11.68, 16.01], [0.76, 2.59, 16.48], [0.84, 5.27, 17.25], [-11.18, 14.23, 17.57], [0.86, 6.93, 7.49], [2.57, 5.44, 8.04], [-0.85, 2.71, 8.62], [-2.57, 4.29, 9.15], [-0.85, 1.05, 10.25], [-2.57, 2.65, 10.82], [-2.57, 5.28, 11.47], [-0.86, 3.68, 12.1], [0.86, 6.95, 13.09], [2.57, 5.36, 13.72], [-0.87, 2.67, 14.36], [-2.54, 4.29, 15.03], [-0.85, 0.97, 16.01], [-2.47, 2.61, 16.64], [-2.47, 5.2, 17.36], [-0.74, 3.63, 17.91], [-3.15, 6.91, 30.91], [-3.5, 3.17, 30.35], [-1.36, 6.37, 28.95], [-3.94, 5.47, 28.76], [-1.8, 8.68, 27.38], [-2.15, 4.94, 26.81], [-0.87, 7.08, 23.87], [-3.99, 5.35, 23.19], [-2.59, 7.43, 21.88], [-3.3, 3.0, 21.66], [-2.33, 5.27, 20.14], [-1.84, 9.11, 20.02], [-0.41, 4.78, 30.91], [-0.76, 1.04, 30.35], [1.38, 4.25, 28.95], [-1.2, 3.34, 28.76], [0.94, 6.55, 27.38], [0.59, 2.81, 26.81], [1.74, 4.81, 23.64], [-1.27, 3.28, 23.39], [-0.22, 5.51, 21.83], [-0.93, 1.1, 21.67], [0.44, 3.17, 20.49], [0.81, 6.68, 19.59], [-11.38, 13.29, 30.91], [-11.72, 9.55, 30.35], [-9.59, 12.75, 28.95], [-12.16, 11.85, 28.76], [-10.02, 15.06, 27.38], [-10.37, 11.32, 26.81], [-9.2, 13.41, 23.9], [-12.25, 11.77, 23.18], [-10.78, 13.77, 21.78], [-11.66, 9.41, 21.77], [-10.39, 11.49, 20.26], [-9.99, 15.52, 19.85], [-8.64, 11.16, 30.91], [-8.98, 7.42, 30.35], [-6.85, 10.63, 28.95], [-9.42, 9.72, 28.76], [-7.28, 12.93, 27.38], [-7.63, 9.19, 26.81], [-6.43, 11.35, 23.99], [-9.54, 9.66, 23.46], [-8.27, 11.77, 22.01], [-9.01, 7.39, 21.82], [-7.76, 9.44, 20.58], [-7.39, 13.08, 19.9], [-5.9, 9.03, 30.91], [-6.24, 5.3, 30.35], [-4.1, 8.5, 28.95], [-6.68, 7.59, 28.76], [-4.54, 10.8, 27.38], [-4.89, 7.06, 26.81], [-3.65, 9.12, 23.81], [-6.75, 7.65, 23.43], [-5.52, 9.84, 21.98], [-6.42, 5.48, 21.8], [-4.96, 7.53, 20.51], [-4.7, 11.17, 19.74]], "relaxed_positions_A": [[-9.42, 12.25, 7.49], [-7.71, 10.75, 8.04], [-7.7, 13.34, 8.62], [-9.42, 14.92, 9.15], [-7.7, 11.68, 10.25], [-9.42, 13.28, 10.82], [-12.84, 10.6, 11.47], [-11.13, 8.99, 12.1], [-9.4, 12.26, 13.13], [-7.64, 10.68, 13.79], [-7.63, 13.29, 14.4], [-9.43, 14.87, 14.92], [-7.48, 11.7, 16.21], [-9.39, 13.13, 16.42], [-13.0, 10.36, 17.26], [-11.09, 8.98, 17.39], [-5.99, 6.93, 7.49], [-4.28, 5.44, 8.04], [-4.28, 8.03, 8.62], [-5.99, 9.6, 9.15], [-4.28, 6.37, 10.25], [-5.99, 7.96, 10.82], [-5.99, 10.6, 11.47], [-4.28, 8.99, 12.1], [-5.99, 6.94, 13.08], [-4.27, 5.3, 13.79], [-4.32, 7.9, 14.39], [-5.96, 9.58, 15.03], [-4.44, 6.3, 16.18], [-6.28, 7.94, 16.64], [-5.63, 10.46, 17.39], [-4.36, 8.49, 17.82], [-5.99, 12.25, 7.49], [-4.28, 10.75, 8.04], [-7.7, 8.03, 8.62], [-9.42, 9.6, 9.15], [-7.7, 6.37, 10.25], [-9.42, 7.96, 10.82], [-9.42, 10.6, 11.47], [-7.71, 8.99, 12.1], [-5.98, 12.28, 13.07], [-4.29, 10.65, 13.71], [-7.7, 8.02, 14.33], [-9.39, 9.66, 14.93], [-7.7, 6.29, 15.91], [-9.11, 8.04, 16.57], [-9.45, 10.64, 17.13], [-7.65, 9.38, 17.89], [-2.56, 6.93, 7.49], [-0.85, 5.44, 8.04], [-0.85, 8.03, 8.62], [-2.57, 9.6, 9.15], [-0.85, 6.37, 10.25], [-2.57, 7.96, 10.82], [-5.99, 5.28, 11.47], [-4.28, 3.68, 12.1], [-2.58, 6.95, 13.1], [-0.88, 5.37, 13.73], [-0.82, 7.98, 14.37], [-2.6, 9.49, 14.9], [-0.76, 6.37, 16.08], [-2.6, 7.77, 16.47], [-6.21, 5.0, 17.12], [-4.26, 3.63, 17.37], [0.86, 1.62, 7.49], [-11.13, 10.75, 8.04], [-11.13, 13.34, 8.62], [0.86, 4.29, 9.15], [-11.13, 11.68, 10.25], [0.86, 2.65, 10.82], [0.86, 5.28, 11.47], [-11.13, 14.31, 12.1], [0.86, 1.64, 13.07], [-11.15, 10.66, 13.73], [-11.18, 13.28, 14.37], [0.84, 4.34, 14.95], [-11.29, 11.67, 16.09], [0.62, 2.62, 16.45], [0.97, 5.32, 17.28], [-11.23, 13.99, 17.58], [0.86, 6.93, 7.49], [2.57, 5.44, 8.04], [-0.85, 2.71, 8.62], [-2.57, 4.29, 9.15], [-0.85, 1.05, 10.25], [-2.57, 2.65, 10.82], [-2.57, 5.28, 11.47], [-0.86, 3.68, 12.1], [0.86, 6.96, 13.08], [2.57, 5.34, 13.69], [-0.86, 2.68, 14.33], [-2.52, 4.29, 15.04], [-0.83, 0.91, 15.92], [-2.23, 2.65, 16.69], [-2.49, 5.21, 17.36], [-0.65, 3.82, 17.97], [-3.44, 6.68, 31.06], [-3.78, 2.95, 30.51], [-1.65, 6.15, 29.11], [-4.23, 5.24, 28.92], [-2.09, 8.45, 27.54], [-2.43, 4.71, 26.96], [-0.96, 7.08, 23.86], [-4.09, 5.42, 23.15], [-2.69, 7.55, 21.88], [-3.46, 3.04, 21.63], [-2.35, 5.29, 20.21], [-1.96, 9.21, 19.96], [-0.7, 4.56, 31.06], [-1.04, 0.82, 30.51], [1.09, 4.02, 29.11], [-1.49, 3.12, 28.92], [0.65, 6.33, 27.54], [0.31, 2.59, 26.96], [1.7, 4.86, 23.75], [-1.37, 3.37, 23.33], [-0.14, 5.52, 21.86], [-1.01, 1.11, 21.71], [0.38, 3.15, 20.47], [0.77, 6.7, 19.59], [-11.66, 13.06, 31.06], [-12.0, 9.32, 30.51], [-9.87, 12.53, 29.11], [-12.45, 11.62, 28.92], [-10.31, 14.83, 27.54], [-10.66, 11.09, 26.96], [-9.28, 13.42, 23.98], [-12.35, 11.84, 23.23], [-10.88, 13.84, 21.86], [-11.74, 9.43, 21.84], [-10.47, 11.51, 20.37], [-10.03, 15.52, 19.88], [-8.92, 10.94, 31.06], [-9.26, 7.2, 30.51], [-7.13, 10.4, 29.11], [-9.71, 9.5, 28.92], [-7.57, 12.71, 27.54], [-7.92, 8.97, 26.96], [-6.51, 11.33, 24.03], [-9.6, 9.71, 23.5], [-8.33, 11.82, 22.08], [-9.11, 7.41, 21.87], [-7.86, 9.47, 20.59], [-7.48, 13.16, 19.94], [-6.18, 8.81, 31.06], [-6.52, 5.07, 30.51], [-4.39, 8.28, 29.11], [-6.97, 7.37, 28.92], [-4.83, 10.58, 27.54], [-5.18, 6.84, 26.96], [-3.71, 9.2, 23.83], [-6.82, 7.69, 23.42], [-5.58, 9.85, 22.0], [-6.52, 5.52, 21.79], [-5.05, 7.56, 20.46], [-4.83, 11.21, 19.77]], "largest_force_eV_per_A": 0.064}, "notes_on_the_results": {"warnings": ["MoTe₂ has few states at its Fermi level, which its faces, strain or doping can therefore move, and it's calculated without spin–orbit coupling."]}, "run_times": ["structure search with the learned potential PET-MAD and D3 (156 atoms): 241 s on 16 vCPUs (AMD EPYC).", "r²SCAN+rVV10 relaxation of a slab in our DFT code, 5 runs (60 to 156 atoms): 107 to 2,144 s each on 16 vCPUs (Intel Xeon).", "r²SCAN+rVV10 single point of a slab in our DFT code, 3 runs (96 to 156 atoms): 292 to 798 s each on 60 vCPUs (AMD EPYC, Intel Xeon).", "r²SCAN+rVV10 single point of a slab in our DFT code, 2 runs (60 atoms): 199 to 216 s each on 16 vCPUs (Intel Xeon)."]}